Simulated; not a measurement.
{"formula": "Mg2PtCu", "space_group": "I-4m2", "property": "optical response and colour of a metal", "method": {"name": "r²SCAN", "program": "dft", "known_error": "In our tests on 21 metals, its reflectance near 633 nm missed the measured one by 4 percentage points in the median, but by 19 to 28 in copper, TiN and AuAl₂, and in an earlier test by 38 in VN."}, "notes": ["The spectrum is that of independent particles, without local fields or spin–orbit coupling. The free electrons' damping isn't calculated, but taken as 0.1 eV. The transitions between bands are smeared by 0.1 eV, and their lifetimes, which would smooth peaks and dips, are left out.", "A reflectance is a flat surface's at normal incidence, and the colour is that of its mirror reflection in daylight. They and ε are means over polarisations. The film is free-standing and has that mean ε, and the sunlight is AM1.5G. The sphere is far smaller than the wavelength, and a value for a range is a mean over photon energy.", "r²SCAN puts the filled d bands of Cu too high, so any transitions from them begin too low, in a true metal by some tenths of an eV.", "The lowest plasmon is taken as the first energy at which ε₁ rises through zero with an ε₂ under 2, or under 5 if that zero is sharp. The strongest peak of energy loss can lie far higher. Over 8 eV ε₁ often grazes zero, so the plasmon can be many eV wide, and another zero could have counted. Its energy hasn't been tested against measurement."], "structure": {"cell": {"a": 3.848, "c": 8.261}, "sites": [["Mg", "2a", 0, 0, 0], ["Mg", "2c", 0, 0.5, 0.25], ["Pt", "2b", 0, 0, 0.5], ["Cu", "2d", 0, 0.5, 0.75]], "relaxed_in": "r²SCAN", "starting_structure": "a calculated one from the Alexandria database"}, "values": {"unscreened_plasma_energy_of_free_electrons_eV": 7.18, "least_unscreened_plasma_energy_over_polarisations_eV": 6.92, "polarisation_of_plasmon_and_onset": "none, as they are those of the mean ε", "lowest_plasmon_eV": 9.52, "interband_onset_eV": null, "reflectance_percent": {"450 nm": 48, "550 nm": 56, "633 nm": 69, "650 nm": 72}, "permittivity_at_633_nm": {"ε1": -10, "ε2": 8.7}, "interband_ε2": {"0.5 eV": 21, "0.75 eV": 23, "1 eV": 14, "1.25 eV": 10, "1.5 eV": 21, "2 eV": 7.8, "3 eV": 9.1, "5 eV": 5.9}, "plasmonic_quality_−ε1/ε2_at_633_nm": 1.2, "colour_CIELAB": {"L*": 80, "a*": 6, "b*": 9, "C*": 11}, "sunlight_absorbed_by_an_opaque_piece_percent": 30, "daylight_through_a_10_nm_film_percent": 42, "width_of_hyperbolic_range_eV": 0.0, "absorption_of_a_small_sphere_in_water_um2_per_um3": {"400 to 700 nm": 26, "700 to 1350 nm": 4.2}, "mean_interband_ε2_from_800_to_2500_nm": 17}, "ground_state": {"method": "r²SCAN", "program": "dft", "energy_above_hull_meV_per_atom": 82, "magnetic_order": "none"}, "notes_on_the_results": {"notes": ["The free electrons' plasma energy is 7.18 eV (6.9 across c and 7.7 along c). With the transitions between bands, the lowest plasmon lies at 9.52 eV, where the mean ε₁ rises through zero and ε₂, with the free electrons' part, is 1.8.", "Up to 8 eV, the mean ε₂ of the transitions between bands has a local peak of 22 at 1.5 eV. It is already over 1 at 0.3 eV, the lowest energy that is looked at, so no onset is given. A clear window, in which it stays under 1 just above the plasmon, is looked for only where the plasmon lies under 5 eV.", "At 633 nm, by axis, ε is −13 + 9.9i across c and −5.7 + 6.1i along c. Depending on the polarisation, it reflects 73% across c and 60% along c, a contrast of 13 points.", "The absorption of a small sphere of it in water has no strong, clear peak between 0.5 and 5 eV, but rises to 90 μm² per μm³ by 5 eV. The sphere's plasmon needs ε₁ near −3.5 and a small ε₂.", "From 2.42 eV to 2.69 eV, ε₁ is negative for one polarisation and positive for another. But to count as hyperbolic it has to be larger in size than ε₂ in both, and no such range is 0.05 eV wide. Within that stretch it comes nearest at 2.56 eV, where ε is −4.4 + 8.3i across c and 0.70 + 11i along c.", "The remaining notes are on the crystal's structure and ground state.", "Another structure of this formula, one built by analogy with a form of Mg₂PtAg, in space group Fm-3m, lies 53 meV per atom below the crystal."]}, "run_times": {"this_property": ["r²SCAN single point with independent-particle optics (4 atoms, 972 k-points, 486-point k-mesh for the optics, 55 bands, k·p interpolation between the k-points): 43 s on 4 vCPUs (Intel Xeon)."]}}